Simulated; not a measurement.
{"formula": "BaAu3Ga4", "space_group": "P4/mmm", "property": "Mössbauer parameters", "of": {"nucleus": "197Au"}, "method": {"name": "r²SCAN", "program": "dft", "known_error": "Those of linear gold(I) were 11 to 38% too small, and those of square-planar gold(III) up to 1.9 mm/s off, most of all where the measured one is near zero."}, "notes": ["Spin–orbit coupling is left out, which can move the gradients at and beside Au. In our tests it moved some heavy elements' by next to nothing, and Bi's in Bi₂Se₃ by over half.", "The line was fitted to shifts from −1.47 to +2.45 mm/s, so one outside that range may be further off."], "caution": "Some of these results are doubtful; see the notes after them.", "structure": {"cell": {"a": 4.516, "c": 8.448}, "sites": [["Ba", "1a", 0, 0, 0], ["Au", "1b", 0, 0, 0.5], ["Au", "2h", 0.5, 0.5, 0.1716], ["Ga", "4i", 0, 0.5, 0.3328]], "relaxed_in": "r²SCAN", "starting_structure": "a calculated one from the Alexandria database"}, "values": {"sites": {"Au1": {"isomer_shift_mm_per_s": null, "quadrupole_splitting_mm_per_s": 1.12, "Vzz_1e21_V_per_m2": 10.5, "asymmetry": 0, "Vzz_axis": "along c"}, "Au2": {"isomer_shift_mm_per_s": null, "quadrupole_splitting_mm_per_s": -0.25, "Vzz_1e21_V_per_m2": -2.31, "asymmetry": 0, "Vzz_axis": "along c (towards a neighbouring Au)"}}}, "ground_state": {"method": "r²SCAN", "program": "dft", "energy_above_hull_meV_per_atom": 0, "magnetic_order": "none"}, "notes_on_the_results": {"notes": ["The parameters are for atoms at rest. Velocities are for the γ ray of 77.3 keV. The splitting has the sign of eQVzz, for the ground level's tabulated quadrupole moment Q of +547 mb (Stone, IAEA, INDC(NDS)-0833, 2021). A site's number counts its element's sites in the structure's order.", "At Au1 the isomer shift comes out as +4.18 mm/s.", "At Au2 the isomer shift comes out as +4.61 mm/s.", "At Au2, a coarser mesh of k-points changes the quadrupole splitting by 0.03 mm/s.", "By Löwdin's projections in the DFT code, Au1's d orbitals hold 9.50 electrons, and dxy + dx²−y² − (dxz + dyz)/2 − dz² is −0.04, with z along the axis of Vzz; Au2's d orbitals hold 9.60 electrons, and dxy + dx²−y² − (dxz + dyz)/2 − dz² is −0.04, with z along the axis of Vzz. These counts move charge from anions to cations, so they compare only between sites with like neighbours, and to about 0.03 electron. A positive imbalance makes Vzz more positive, but uneven p orbitals, which aren't counted, often outweigh it.", "The isomer shift is against a source in Pt, from the density at the nucleus by a straight line that is fitted to the measured shifts of 12 sites. It misses those by nearly a fifth of their range, so the shift isn't given as a value."]}, "run_times": {"this_property": ["r²SCAN single point with electric field gradients (8 atoms, 2,268 k-points): 30 s on 4 vCPUs (Intel Xeon).", "r²SCAN single point with electric field gradients on a coarser k-mesh as a check (8 atoms, 1,152 k-points): 25 s on 4 vCPUs (Intel Xeon).", "r²SCAN single point (8 atoms, 512 k-points): 18 s on 4 vCPUs (AMD EPYC).", "Together these used 4.9 vCPU-minutes."]}}